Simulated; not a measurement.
{"formula": "Ba2PtGe", "space_group": "R3m", "property": "plasma frequency and Fermi velocity", "method": {"name": "r²SCAN+rVV10", "program": "The DFT code and BoltzTraP2 26.3.1", "known_error": "In our tests on 28 metals, its plasma frequencies missed the measured ones by 13% in the median and were mostly too high, most of all in the magnets Fe and FeSn, at 1.7 and 2.6 times the measured."}, "notes": ["BoltzTraP2 interpolated the bands from 438 irreducible k-points. The sums over the Fermi surface are at 300 K, without spin–orbit coupling. The plasma frequency is Drude's, unscreened. All electrons are taken to have one mean free path λ, which isn't calculated. Correlations that make electrons heavier are left out."], "values": {"plasma_frequency_eV": 2.37, "rms_fermi_velocity_1e5_m_per_s": 3.95, "resistivity_times_mean_free_path_1e-16_ohm_m2": 44.7, "lowest_plasma_frequency_eV": 1.19, "highest_plasma_frequency_eV": 2.78, "resistivity_times_mean_free_path_along_best_axis_1e-16_ohm_m2": 34.5, "resistivity_times_mean_free_path_along_worst_axis_1e-16_ohm_m2": 110}, "structure": {"cell": {"a": 4.469, "c": 26.478}, "sites": [["Ba", "3a", 0, 0, 0], ["Ba", "3a", 0, 0, 0.1579], ["Pt", "3a", 0, 0, 0.4123], ["Ge", "3a", 0, 0, 0.7456]], "relaxed_in": "r²SCAN+rVV10", "starting_structure": "a calculated one from the Alexandria database"}, "ground_state": {"method": "r²SCAN+rVV10", "program": "dft", "energy_above_hull_meV_per_atom": 87, "magnetic_order": "none"}, "notes_on_the_results": {"notes": ["The plasma frequency is 2.78 eV in the ab plane and 1.19 along c, with a root mean square of 2.37. On their own k-mesh, these sums have 0.52 states per eV and atom at the Fermi level.", "The resistivity times λ is 34.5 × 10⁻¹⁶ Ω m² in the ab plane and 110 along c, with a harmonic mean of 44.7."]}, "run_times": {"this_property": ["r²SCAN+rVV10 single point with band energies, 2 runs (4 atoms, 392 k-points): 15 s (bands at 66 k-points) and 20 s (bands at 144 k-points) on 4 vCPUs (AMD EPYC).", "r²SCAN+rVV10 single point with band energies, 3 runs (4 atoms, 392 k-points): from 10 s (bands at 320 k-points) to 13 s (bands at 438 k-points) on 16 vCPUs (AMD EPYC), summing to 35 s.", "BoltzTraP2, band interpolation and Boltzmann transport, 3 runs (4 atoms, 3 bands): from 4 s (66 irreducible k-points) to 6 s (438 irreducible k-points) on 4 vCPUs (Intel Xeon), summing to 14 s.", "Together these used 13 vCPU-minutes."]}}